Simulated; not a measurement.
{"formula": "V2O5", "space_group": "C2/m", "property": "infrared spectrum", "method": {"name": "r²SCAN+rVV10, from the harmonic vibrations at Γ and the Born charges, with the response to a field in r²SCAN", "program": "dft", "known_error": "In our tests of r²SCAN on 200 measured infrared and Raman lines of 41 crystals, half of the frequencies were within 1.6% and nine in ten within 7%, soft ones worst, but no intensity was compared with a measurement."}, "notes": ["By symmetry, the optical modes are 6Ag + 3Bg, seen in Raman spectra alone; and 3Au + 6Bu, seen in infrared spectra alone.", "The lines are at their harmonic, transverse frequencies. Stability away from Γ wasn't calculated. Intensities are areas, averaged over directions and for a mole of the formula as it's written. A relative one has the largest as 100, and is null where symmetry forbids the line. Brackets give the direction of the field that is absorbed. Only the main shares of the kinetic energy are given. A line with no motion named may still stretch bonds.", "The remaining notes are on the crystal's structure and ground state.", "The gap in r²SCAN+rVV10 is typically 20 to 30% too narrow, by our tests."], "caution": "The crystal's structure or ground state is in some doubt; see the notes after the results.", "values": {"infrared_active_lines": 9, "strongest_line_cm-1": 503, "its_intensity_km_per_mol": 4044, "total_intensity_km_per_mol": 12562, "highest_polar_longitudinal_frequency_cm-1": 1103, "lines": [{"frequency_cm-1": 156, "symmetry": "Bg", "relative_intensity": null, "raman_active": true, "kinetic_energy": "V 69%, O 31%"}, {"frequency_cm-1": 183, "symmetry": "Ag", "relative_intensity": null, "raman_active": true, "kinetic_energy": "O 54%, V 46%"}, {"frequency_cm-1": 199, "symmetry": "Bu (⊥ b)", "relative_intensity": 2, "raman_active": false, "kinetic_energy": "O 96%"}, {"frequency_cm-1": 219, "symmetry": "Au (∥ b)", "relative_intensity": 4, "raman_active": false, "kinetic_energy": "O 99%"}, {"frequency_cm-1": 268, "symmetry": "Ag", "relative_intensity": null, "raman_active": true, "kinetic_energy": "O 88%"}, {"frequency_cm-1": 289, "symmetry": "Au (∥ b)", "relative_intensity": 17, "raman_active": false, "kinetic_energy": "O 71%, V 29%"}, {"frequency_cm-1": 296, "symmetry": "Bg", "relative_intensity": null, "raman_active": true, "kinetic_energy": "O 72%, V 28%"}, {"frequency_cm-1": 338, "symmetry": "Ag", "relative_intensity": null, "raman_active": true, "kinetic_energy": "O 73%, V 27%"}, {"frequency_cm-1": 344, "symmetry": "Bu (⊥ b)", "relative_intensity": 53, "raman_active": false, "kinetic_energy": "O 80%, V 20%"}, {"frequency_cm-1": 356, "symmetry": "Bu (⊥ b)", "relative_intensity": 9, "raman_active": false, "kinetic_energy": "O 82%, V 18%"}, {"frequency_cm-1": 434, "symmetry": "Bu (⊥ b)", "relative_intensity": 33, "raman_active": false, "kinetic_energy": "O 81%, V 19%"}, {"frequency_cm-1": 480, "symmetry": "Ag", "relative_intensity": null, "raman_active": true, "kinetic_energy": "V 66%, O 34%"}, {"frequency_cm-1": 503, "symmetry": "Au (∥ b)", "relative_intensity": 100, "raman_active": false, "kinetic_energy": "O 86%", "motion": "stretches V–O"}, {"frequency_cm-1": 535, "symmetry": "Ag", "relative_intensity": null, "raman_active": true, "kinetic_energy": "O 74%, V 26%"}, {"frequency_cm-1": 707, "symmetry": "Bg", "relative_intensity": null, "raman_active": true, "kinetic_energy": "O 97%", "motion": "stretches V–O"}, {"frequency_cm-1": 817, "symmetry": "Bu (⊥ b)", "relative_intensity": 64, "raman_active": false, "kinetic_energy": "O 94%", "motion": "stretches V–O"}, {"frequency_cm-1": 1014, "symmetry": "Bu (⊥ b)", "relative_intensity": 29, "raman_active": false, "kinetic_energy": "O 79%, V 21%", "motion": "stretches V–O"}, {"frequency_cm-1": 1035, "symmetry": "Ag", "relative_intensity": null, "raman_active": true, "kinetic_energy": "O 76%, V 24%", "motion": "stretches V–O"}]}, "structure": {"cell": {"a": 11.509, "b": 3.539, "c": 4.241, "beta": 90.38}, "sites": [["V", "4i", 0.1483, 0, 0.1091], ["O", "2a", 0, 0, 0], ["O", "4i", 0.1467, 0, 0.4811], ["O", "4i", 0.3186, 0, 0.9988]], "relaxed_in": "r²SCAN+rVV10", "starting_structure": "a calculated one from the Materials Project"}, "ground_state": {"method": "r²SCAN+rVV10", "program": "dft", "energy_above_hull_meV_per_atom": 15, "magnetic_order": "none"}, "notes_on_the_results": {"notes": ["The Born charges, as means over directions and each element's atoms, are 5.65 for V and −2.26 for O.", "The remaining notes are on the crystal's structure and ground state.", "The crystal's relaxation began in space group P-1 with 14 atoms in the primitive cell, and ended within 0.03 Å of the higher symmetry of space group C2/m.", "The crystal lies 15 meV per atom above another structure of this formula, one from our own calculations in space group P4/n."]}, "run_times": {"this_property": ["r²SCAN+rVV10 finite-difference Γ-point phonons with their ground state (7 atoms, 200 k-points): 24 s on 16 vCPUs (AMD EPYC).", "r²SCAN DFPT permittivity and Born charges with their ground state (7 atoms, 200 k-points, further k-points of its own for the field's response): 8 s on 16 vCPUs (AMD EPYC).", "Together these used 8.5 vCPU-minutes."]}}